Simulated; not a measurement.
{"material": "Pd2As", "space_group": "P-62m (189)", "method": "Plane-wave PAW DFT in our DFT code, on a perfect, fully ordered crystal, which may really be disordered, or stable only at another pressure or temperature. The main method, r²SCAN, relaxed it at 0 K within its space group, and searched its primitive cell for a lower electronic or magnetic state. Its Fermi surface is in r²SCAN, PBEsol, LAK (the meta-GGA of Lebeda, Aschebrock and Kümmel), HSE06 and r²SCAN with spin–orbit coupling, all from that structure and any moments, with no further search. Spin–orbit coupling is left out unless it's named. The interpolated bands were cut into sheets at a row of energies, for a thermal mean at 295 K, and Chambers's formula was summed over the electrons' semiclassical orbits on them, without magnetic breakdown. Except in any section on phonons, the scattering isn't calculated. Every state is assumed to have either the same mean free path λ or the same relaxation time, whose size then cancels from the weak-field Hall coefficient. In r²SCAN with spin–orbit coupling the sheets are the program's coarser ones, since the run with the usual ones failed. The Hall tensors for assumed scattering in r²SCAN with spin–orbit coupling, at 295 K, and any bands' parts of them, come instead from further runs, in which our own code summed the weak-field limit of Chambers's formula over the sheets' triangles, with no orbits. Those sheets were cut at the usual accuracy.", "definitions": "The Hall tensor R is that of E = (R B) × J, and is negative for electrons. Its mean is a third of its trace. The Hall density is 1/|eR|, from that mean, and counts the carriers only for a single round pocket. ρλ is the resistivity times an equal path, and its mean is that of the mean conductivity. The Hall mobility is the size of the mean R over the mean resistivity, so in an anisotropic metal it mixes directions. It's left out where the anisotropy is extreme, or puts it above the mobility for every choice of axes. The ballistic conductance is per area of the named plane. x lies along a, y in the plane of a and b, and z at right angles to both.", "tests": "Our tests, as shares of a Hall tensor's largest component (or of 0.5e-10 m³/C, if that is more), for assumed scattering: in the main method, finer meshes and sheets moved about 4,000 metals' tensors at 0 K by a median 0.3%, about one in 100 by over 10%, and the worst by 56%. Our own sum over the triangles stands in for the orbits where the usual sheets failed, where ρλ differs over tenfold between directions, or where the tensors at 0 and 295 K lie very far apart. In PBEsol, VASP with BoltzTraP2 repeated 131 cells of up to 8 atoms within a median 2.5% for equal paths and 5% for equal times, though a tenth were over about 20% off, and the worst 73%. The finer settings moved the mean transverse magnetoresistance at 100 T nm by a median 0.3% of itself and up to 20%, where it's over 0.001%. HSE06's k-mesh is twice as coarse as the others', and neither it nor the phonons' meshes were tested.", "lab_check": "Our Hall coefficients missed their lab check, which was fixed beforehand for equal paths. In 15 nonmagnetic compounds at room temperature, two of them silicides and none an aluminide, the main method's differed from the measured ones by a median 59%, with one sign wrong, and 5 of 14 elements' signs were wrong too. For equal times the compounds' differed by 57%, with no sign wrong. With the phonons' own scattering they differed by 39%, with no sign wrong, in the 14 that gave a value. Most of the measurements are of films or were read off figures, and three doubtful ones were left out. Other studies of three of our worst misses, which we looked for only afterwards, differ from those used by up to tenfold and lie nearer to ours, so these figures may overstate our errors up to twofold.", "series": ["The As–Pd system: Hall coefficients", "Crystals in P-62m with 3+3 Pd and 1+2 X in the primitive cell: Hall coefficients"], "doubts": ["Some of these results are doubtful; see the notes after them."], "with_the_phonons'_scattering": "Its phonons weren't calculated, so its stability is unchecked too.", "Hall_coefficient_at_295_K_for_assumed_scattering_1e-10_m3_C": {"r²SCAN": {"equal_mean_free_paths": {"field along a": 0.139, "field along c": 0.367, "mean": 0.215}, "equal_relaxation_times": {"field along a": 0.382, "field along c": 0.61, "mean": 0.458}}, "PBEsol": {"equal_mean_free_paths": {"field along a": 0.257, "field along c": 1.11, "mean": 0.543}, "equal_relaxation_times": {"field along a": 0.258, "field along c": 1.11, "mean": 0.543}}, "LAK": {"equal_mean_free_paths": {"field along a": -0.273, "field along c": -0.037, "mean": -0.195}, "equal_relaxation_times": {"field along a": 0.321, "field along c": 0.193, "mean": 0.278}}, "HSE06": {"equal_mean_free_paths": {"field along a": 0.125, "field along c": 0.335, "mean": 0.195}, "equal_relaxation_times": {"field along a": 0.228, "field along c": 0.572, "mean": 0.343}}, "r²SCAN with spin–orbit coupling": {"equal_mean_free_paths": {"field along a": 0.218, "field along c": 0.422, "mean": 0.286}, "equal_relaxation_times": {"field along a": 0.668, "field along c": 0.788, "mean": 0.708}}}, "its_mean_for_equal_paths": {"sign": "The methods disagree on its sign.", "range_across_methods_1e-10_m3_C": 0.738, "as_percent_of_their_mean_size": 260.0, "equal_times_give_the_opposite_sign_in": ["LAK"]}, "from_that_mean": {"r²SCAN": {"sign": "as of holes"}, "PBEsol": {"sign": "as of holes", "Hall_density_1e22_per_cm3": 11.5, "Hall_density_per_atom": 1.8, "Hall_mobility_for_each_nm_of_path_cm2_V_s": 0.38}, "HSE06": {"sign": "as of holes", "Hall_density_1e22_per_cm3": 32.0, "Hall_density_per_atom": 5.0, "Hall_mobility_for_each_nm_of_path_cm2_V_s": 0.131}, "r²SCAN with spin–orbit coupling": {"sign": "as of holes", "Hall_density_1e22_per_cm3": 21.8, "Hall_density_per_atom": 3.41, "Hall_mobility_for_each_nm_of_path_cm2_V_s": 0.191}}, "by_band_in_r²SCAN_for_equal_paths": {"about": "The bands near the Fermi level, upwards in energy, but for those with next to no part. Two that a screw axis sticks together on a face of the zone count as one.", "bands": [{"percent_of_the_conductivity": 21.9, "part_of_the_mean_Hall_coefficient_1e-10_m3_C": 2.57}, {"percent_of_the_conductivity": 65.0, "part_of_the_mean_Hall_coefficient_1e-10_m3_C": -0.986}, {"percent_of_the_conductivity": 8.8, "part_of_the_mean_Hall_coefficient_1e-10_m3_C": -0.819}, {"percent_of_the_conductivity": 4.3, "part_of_the_mean_Hall_coefficient_1e-10_m3_C": -0.55}]}, "magnetoresistance": {"about": "The rise of the resistivity in a field, in % and to no finer than 0.001, for equal paths. It depends only on the field times the path. A mean is over fields and currents along x, y and z. These values have no lab check.", "transverse_mean": {"r²SCAN": {"100 T nm": 2.0, "1000 T nm": 55.0}, "PBEsol": {"100 T nm": 1.9, "1000 T nm": 54.0}, "LAK": {"100 T nm": 2.0, "1000 T nm": 55.0}, "HSE06": {"100 T nm": 1.9, "1000 T nm": 55.0}, "r²SCAN with spin–orbit coupling": {"100 T nm": 2.1, "1000 T nm": 55.0}}, "longitudinal_mean": {"r²SCAN": {"100 T nm": 0.77, "1000 T nm": 13.0}, "PBEsol": {"100 T nm": 0.73, "1000 T nm": 11.0}, "LAK": {"100 T nm": 0.81, "1000 T nm": 16.0}, "HSE06": {"100 T nm": 0.77, "1000 T nm": 15.0}, "r²SCAN with spin–orbit coupling": {"100 T nm": 0.84, "1000 T nm": 14.0}}, "in_r²SCAN_at_100_T_nm": {"field along x": {"current along x": 0.78, "current along y": 1.5, "current along z": 2.8}, "field along y": {"current along x": 1.5, "current along y": 0.74, "current along z": 2.8}, "field along z": {"current along x": 1.7, "current along y": 1.7, "current along z": 0.79}}}, "Fermi_surface": {"r²SCAN": {"rho_lambda_1e-16_ohm_m2": {"along a": 14.0, "along c": 15.9, "mean": 14.6}, "mean_speed_1e5_m_s": 4.88, "ballistic_conductance_1e15_S_m2": {"(0001)": 0.492, "(10-10)": 0.525, "(11-20)": 0.529, "(10-11)": 0.499}}, "PBEsol": {"rho_lambda_1e-16_ohm_m2": {"along a": 14.0, "along c": 14.9, "mean": 14.3}, "mean_speed_1e5_m_s": 4.53, "ballistic_conductance_1e15_S_m2": {"(0001)": 0.515, "(10-10)": 0.529, "(11-20)": 0.528, "(10-11)": 0.516}}, "LAK": {"rho_lambda_1e-16_ohm_m2": {"along a": 14.0, "along c": 15.9, "mean": 14.6}, "mean_speed_1e5_m_s": 5.05, "ballistic_conductance_1e15_S_m2": {"(0001)": 0.497, "(10-10)": 0.524, "(11-20)": 0.532, "(10-11)": 0.498}}, "HSE06": {"rho_lambda_1e-16_ohm_m2": {"along a": 14.4, "along c": 16.1, "mean": 14.9}, "mean_speed_1e5_m_s": 5.93, "ballistic_conductance_1e15_S_m2": {"(0001)": 0.489, "(10-10)": 0.514, "(11-20)": 0.519, "(10-11)": 0.49}}, "r²SCAN with spin–orbit coupling": {"rho_lambda_1e-16_ohm_m2": {"along a": 14.3, "along c": 16.6, "mean": 15.0}, "mean_speed_1e5_m_s": 4.82, "ballistic_conductance_1e15_S_m2": {"(0001)": 0.473, "(10-10)": 0.514, "(11-20)": 0.517, "(10-11)": 0.483}}}, "at_0_K": {"Hall_coefficient_1e-10_m3_C": {"r²SCAN": {"equal_mean_free_paths": {"field along a": -0.46, "field along c": 0.515, "mean": -0.135}, "equal_relaxation_times": {"field along a": 0.062, "field along c": 0.441, "mean": 0.188}}}, "largest_change_of_a_component_with_finer_meshes_and_sheets_in_r²SCAN": {"equal_mean_free_paths": {"1e-10_m3_C": 0.003, "percent_of_the_largest_component": 0.6}, "equal_relaxation_times": {"1e-10_m3_C": 0.001, "percent_of_the_largest_component": 0.3}}}, "copper_calculated_likewise": {"Hall_coefficient_at_295_K_1e-10_m3_C": {"with_the_phonons'_scattering": {"r²SCAN": -0.399, "PBEsol": -0.389, "RPBE": -0.477}, "equal_mean_free_paths": {"r²SCAN": -0.357, "PBEsol": -0.358, "LAK": -0.35, "HSE06": -0.375}, "equal_relaxation_times": {"r²SCAN": -0.452, "PBEsol": -0.453, "LAK": -0.444, "HSE06": -0.472}}, "transverse_magnetoresistance_at_100_T_nm_percent": {"r²SCAN": 0.027, "PBEsol": 0.027, "LAK": 0.027, "HSE06": 0.028}}, "structure_in_r²SCAN": {"conventional_cell": {"lengths_A": [6.6619, 6.6619, 3.6608], "angles_deg": [90.0, 90.0, 120.0]}, "primitive_vectors_A": [[6.6619, 0.0, 0.0], [-3.331, 5.7694, 0.0], [0.0, 0.0, 3.6608]], "fractional_sites": [["Pd", 0.3942, 0.0, 0.0], ["Pd", 0.0, 0.3942, 0.0], ["Pd", 0.6058, 0.6058, 0.0], ["Pd", 0.7351, 0.0, 0.5], ["Pd", 0.0, 0.7351, 0.5], ["Pd", 0.2649, 0.2649, 0.5], ["As", 0.0, 0.0, 0.0], ["As", 0.3333, 0.6667, 0.5], ["As", 0.6667, 0.3333, 0.5]]}, "notes_on_the_results": {"doubts": ["In HSE06 the program warned of a possible lower state, with a gap or unpaired spins, though true metals can get that warning too. None was searched for.", "In r²SCAN its bands' parts of the mean Hall coefficient for equal paths nearly cancel, so unequal scattering could change even its sign.", "In r²SCAN with spin–orbit coupling the Hall tensor's terms change sharply with energy, which our row of energies may not resolve, so at 295 K it may be 10% off or more."]}, "run_times": ["r²SCAN relaxation of the crystal, with a search for lower electronic states, in our DFT code (9 atoms): 109 s on 32 vCPUs (Intel Xeon).", "r²SCAN Fermi sheets at 295 K, with their orbits in a magnetic field, in our DFT code (9 atoms): 179 s on 16 vCPUs (AMD EPYC).", "r²SCAN Fermi sheets at 0 K, with their orbits in a magnetic field, in our DFT code, 2 runs (9 atoms): 37 to 42 s each on 16 vCPUs (AMD EPYC).", "PBEsol Fermi sheets at 295 K, with their orbits in a magnetic field, in our DFT code (9 atoms): 133 s on 16 vCPUs (Intel Xeon).", "LAK Fermi sheets at 295 K, with their orbits in a magnetic field, in our DFT code (9 atoms): 244 s on 16 vCPUs (AMD EPYC 9755).", "HSE06 Fermi sheets at 295 K, with their orbits in a magnetic field, in our DFT code (9 atoms): 280 s on 16 vCPUs (Intel Xeon).", "r²SCAN with spin–orbit coupling Fermi sheets at 295 K, with their orbits in a magnetic field, in our DFT code, in which at least one calculation stopped for want of memory: 264 s on 16 vCPUs (AMD EPYC 9755).", "r²SCAN with spin–orbit coupling Fermi sheets at 295 K, with their orbits in a magnetic field, in our DFT code (9 atoms): 166 s on 16 vCPUs (Intel Xeon).", "r²SCAN with spin–orbit coupling Fermi sheets at 295 K, for the sum over their triangles, in our DFT code (9 atoms): 1,599 s on 16 vCPUs (Intel Xeon)."]}